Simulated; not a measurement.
{"formula": "InAl2N3", "space_group": "Cc", "property": "second-order optical susceptibility", "method": {"name": "r²SCAN perturbation theory to third order, for the electrons at low frequency with the ions held", "program": "The DFT code for the response for the crystal's structure, with our own scripts for the figures over directions", "known_error": "In our tests on 17 crystals with gaps over 1.5 eV in r²SCAN, a main entry was typically 15% from the one measured with infrared light and at worst 3 times it, in NaNO₂, and small entries were far rougher."}, "notes": ["The response has local fields but no excitons, and keeps r²SCAN's own gap, which is about 2.5 eV on its k-mesh, though a mesh can miss the band edges.", "d is half of χ⁽²⁾, in Voigt's notation with x along a, y along b and z normal to both. Symmetry, and Kleinman's at low frequency, gives the entries that aren't listed, and all change sign in the inverted crystal.", "A powder's d is Kurtz and Perry's root mean square over orientations, which ignores phase matching. The largest d is a size, without its sign.", "Miller's ratio is the powder's d over the cube of the mean linear susceptibility.", "The remaining notes are on the crystal's structure and ground state.", "The gap in r²SCAN is typically 20 to 30% too narrow, by our tests."], "structure": {"cell": {"a": 5.59, "b": 9.73, "c": 5.554, "beta": 108.9}, "sites": [["In", "4a", 0, 0.0875, 0], ["Al", "4a", 0.0003, 0.4175, 0.9971], ["Al", "4a", 0.4979, 0.2444, 0.9965], ["N", "4a", 0.3524, 0.3987, 0.0962], ["N", "4a", 0.3589, 0.2309, 0.6312], ["N", "4a", 0.407, 0.0811, 0.1343]], "relaxed_in": "r²SCAN", "starting_structure": "a calculated one from the Alexandria database"}, "values": {"powder_d_pm_per_V": 1.96, "largest_d_with_pump_and_harmonic_polarised_alike_pm_per_V": 2.82, "light_polarised_for_that_d": "at θ = 55° from z and φ = 0° from x", "d_pm_per_V": {"d31": 1.54, "d32": 1.45, "d12": -1.39, "d33": 1.32, "d11": 1.2, "d13": 0.16}, "refractive_indices_for_light_polarised": {"at θ = 33° from z and φ = 180° from x": 2.252, "along b": 2.267, "at θ = 57° from z and φ = 0° from x": 2.279}, "miller_ratio_pm_per_V": 0.028}, "ground_state": {"method": "r²SCAN", "program": "dft", "energy_above_hull_meV_per_atom": 50, "magnetic_order": "none"}, "notes_on_the_results": {"notes": ["The structure was relaxed with older ones.", "The remaining notes are on the crystal's structure and ground state.", "Another structure of this formula, one from the Materials Project in space group Cmc2_1, lies 42 meV per atom below the crystal."]}, "run_times": {"this_property": ["r²SCAN DFPT Raman tensors and χ⁽²⁾ with their ground state (12 atoms, 4×4×4 k-mesh, further k-points of its own for the field's response): 5.1 min on 16 vCPUs (Intel Xeon)."]}}